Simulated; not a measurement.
{"formula": "PrCu3Ru4O12", "space_group": "Im-3", "property": "plasma frequency and Fermi velocity", "method": {"name": "r²SCAN+U (U = 3 eV on Cu)", "program": "Our DFT code and BoltzTraP2 26.3.1", "known_error": "In our tests on 28 metals, its plasma frequencies missed the measured ones by 13% in the median and were mostly too high, most of all in the magnets Fe and FeSn, at 1.7 and 2.6 times the measured."}, "notes": ["BoltzTraP2 interpolated the bands from 9335 irreducible k-points. The sums over the Fermi surface are at 300 K, without spin–orbit coupling. The plasma frequency is Drude's, unscreened. All electrons are taken to have one mean free path λ, which isn't calculated. Correlations that make electrons heavier are left out.", "These figures depend on the U, and this method can leave a real Mott insulator metallic.", "These are the figures of the magnetic order that is given, and can change much with that order.", "The remaining notes are on the crystal's structure and ground state.", "Pr is calculated as trivalent, with its 4f electrons held in the core, so their moment and levels are left out. Its PAW file is pslibrary's, regenerated with an added f projector that was set by agreement with VASP.", "r²SCAN+U can choose the wrong magnetic order, or give one to a crystal that really has none."], "caution": "The crystal's structure or ground state is in some doubt; see the notes after the results.", "structure": {"cell": {"a": 7.49}, "sites": [["Pr", "2a", 0, 0, 0], ["Cu", "6b", 0, 0.5, 0.5], ["Ru", "8c", 0.25, 0.25, 0.25], ["O", "24g", 0, 0.175, 0.3043]], "relaxed_in": "r²SCAN+U (U = 3 eV on Cu)", "starting_structure": "a calculated one from the Materials Project"}, "values": {"plasma_frequency_eV": 2.01, "rms_fermi_velocity_1e5_m_per_s": 2.46, "resistivity_times_mean_free_path_1e-16_ohm_m2": 32.3, "spin_polarisation_of_current_percent": -100}, "ground_state": {"method": "r²SCAN+U", "program": "our DFT code", "energy_above_hull_meV_per_atom": 18, "magnetic_order_without_4f_moments": "ferrimagnetic", "kind_of_order_is_decided_in_this_method": false}, "notes_on_the_results": {"notes": ["The mean plasma frequency is 0.00 eV for the majority spin and 2.01 eV for the minority spin, which add in squares. In these sums the two spins have 0.00 and 0.27 states per eV and atom. With one relaxation time, the current's spin polarisation is 100%, in favour of the minority spin.", "The remaining notes are on the crystal's structure and ground state.", "The magnetic order is undecided, since the lowest states are too close to rank with confidence.", "The crystal comes out as a metal with its U, which suits insulators: a U favours moments, and an order of charges or orbitals that would open a gap can be missed.", "The ground state leaves out spin–orbit coupling, which is strong on Ru, and can change or remove the moments, and with them the order and any gap."]}, "run_times": {"this_property": ["Our DFT code, r²SCAN+U single point with band energies, 44 runs (20 atoms, 500 k-points, spin-polarised): from 35 s (bands at 64 k-points) to 2.0 min (bands at 389 k-points) on 16 vCPUs (AMD EPYC), summing to 52 min.", "BoltzTraP2, band interpolation and Boltzmann transport, 4 runs (20 atoms): from 5 s (13 bands, 64 irreducible k-points) to 16 s (15 bands, 1,166 irreducible k-points) on 4 vCPUs (Intel Xeon), summing to 34 s.", "BoltzTraP2, band interpolation and Boltzmann transport, 2 runs (20 atoms, 15 bands): 42 s (3,187 irreducible k-points) and 7.9 min (9,335 irreducible k-points) on 32 vCPUs (AMD EPYC).", "Together these used 18 vCPU-hours."]}}